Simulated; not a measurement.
{"formula": "SrBiS2F", "space_group": "P4/nmm", "property": "point defect", "of": {"defect": "Sr on Bi's site"}, "method": {"name": "r²SCAN+rVV10 supercell at one k-point, searched from several starting structures in PBEsol, corrected for its size, and set against HSE06's band edges", "program": "VASP 6.6.1, with our DFT code for the band edges and the permittivity, and pydefect 0.10.1 for the correction", "known_error": "This sort of defect wasn't checked systematically, but donors' levels deeper than 0.1 eV were 0.4 eV from measured ones on average, and anion vacancies' 0.6 eV; formation energies were 0.5 eV off for Schottky and Frenkel pairs, nearly all in halides, and a like calculation of neutral oxygen vacancies was 0.8 eV off."}, "notes": ["Charges from +1 to −1 were calculated, in a supercell of 80 atoms whose images lie 11.4 Å apart. There, at one mean-value k-point, away from Γ, VASP relaxed eight defect structures with PBEsol, and then, with r²SCAN+rVV10, the best at each charge that the defect held. A relaxation stops, often at its first step in the second functional, once it is predicted to gain under 4 meV more in the first or 8 meV in the second, and that gain is counted. One that runs out of steps may have up to 50 meV left. The size correction (after Kumagai and Oba) uses a static permittivity taken as 15 to over 200 by axis. In our DFT code's perturbation theory with r²SCAN a polar vibration is imaginary, at 76i cm⁻¹, so the crystal has no static permittivity of its own, and that vibration is taken as real and very soft.", "Only the nearest neighbours are listed, so longer bonds may be left out.", "The remaining notes are on the crystal's structure and ground state.", "The ground state's two gaps alone don't show whether spin–orbit coupling has inverted the bands.", "Without spin–orbit coupling, the gap in r²SCAN+rVV10 of a compound of Pb, Bi or Po can be far wider than the real one, as it is in PbTe and Bi₂Te₃.", "With spin–orbit coupling a gap in r²SCAN+rVV10 is usually too narrow, unless the bands are inverted, so it needn't be nearer the real one than the gap without."], "caution": "Some of these results are doubtful; see the notes after them.", "values": {"stable_charges": null, "transition_levels": null, "formation_energy_with_fermi_level_at_valence_band_top_eV": null, "formation_energy_with_fermi_level_in_mid_gap_eV": null}, "structure": {"origin_choice": 2, "cell": {"a": 4.03, "c": 13.905}, "sites": [["Sr", "2c", 0.25, 0.25, 0.1031], ["Bi", "2c", 0.25, 0.25, 0.6315], ["S", "2c", 0.25, 0.25, 0.3891], ["S", "2c", 0.25, 0.25, 0.81], ["F", "2a", 0.75, 0.25, 0]], "relaxed_in": "r²SCAN+rVV10", "starting_structure": "a measured one from the Crystallography Open Database"}, "ground_state": {"method": "r²SCAN+rVV10", "program": "our DFT code", "energy_above_hull_meV_per_atom": 0, "magnetic_order": "none"}, "notes_on_the_results": {"notes": ["By its imaginary polar vibration the perfect crystal would distort at 0 K, and these numbers are for the undistorted form.", "The band edges are HSE06's, by our DFT code, 1.2 eV apart. Aligned by the mean electrostatic potential, HSE06's valence-band top lies 0.19 eV below r²SCAN+rVV10's, and its conduction-band bottom 0.04 eV above r²SCAN+rVV10's, whose gap is 1.00 eV with the supercell's settings. These values leave out spin–orbit coupling, which narrows the ground state's gap by 0.51 eV. Unless it is said below, a deep level stays put while those edges move, so its depth changes by that edge's shift.", "The defect's levels aren't settled, since at a charge of +1 a run didn't finish or didn't settle.", "The study goes on without counting those runs of the defect, so none of the numbers below is settled. That leaves no calculated state at a charge of +1, though one there may be stable. It may lie far lower, so any formation energy below may be far too high, and any charge beyond those that were calculated is a guess. As the Fermi level rises through the gap, the defect's charge goes from 0 to −1. (0/−1) lies 0.60 eV above the valence-band top and 0.62 eV below the conduction-band bottom: its hole traps itself on a single S (one with 5 Sr neighbours). That comes from the closed shell's own orbital, counted from the band edge, which avoids the self-interaction that spreads such a carrier. This level moves with that edge, so HSE06's shift is no part of its depth.", "At a charge of −1, it has 6 S at 2.73 to 3.18 Å, where Bi had 6 S at 2.48 to 3.37 Å. At a charge of 0 the defect has the trapped hole. 80% of its orbital is on one S. The S's 5 bonds to Sr, of 2.73 to 2.99 Å, lengthen by between 0.07 and 0.18 Å.", "Formation energy, not settled: 0.66 eV with the Fermi level in mid-gap (0.67 eV at the valence-band top and 0.05 eV at the conduction-band bottom), under the conditions of growth that favour the defect most, with chemical potentials, counted from the elements at 0 K, of −4.88 eV for Sr and −1.06 eV for Bi, in equilibrium with solid SrF₂ from the Materials Project, solid SrS from the Materials Project and solid SrBiS₃ (structure by analogy). Under the conditions that favour it least, it costs 0.56 eV more.", "At a charge of 0 the defect can capture an electron from the conduction-band bottom, which frees 0.62 eV. Its luminescence isn't settled, since its levels aren't, so these numbers are only for information. The atoms then move, by 3.2 amu^½ Å in mass-weighted distance, and give 0.62 eV to phonons, which is more than that, so it gives off no light. Of that relaxation, 0.18 eV is the correction for the cell's size, mostly for the ions' polarisation beyond it. The motion and its forces are only those within the cell. By the forces that set off that motion, the phonons' mean energy is 30 meV, and so the Huang–Rhys factor is 21. The two states' parabolas cross 0.00 eV up, which is the classical barrier to capture without light. Any error in HSE06's gap passes into these energies.", "At a charge of +1 at least one starting structure didn't settle, or rearranged the whole cell, and is left out."]}, "run_times": {"this_property": ["Our DFT code, r²SCAN single point, 2 runs (10 atoms): 7 s (36 k-points) and 11 s (243 k-points) on 4 vCPUs (AMD EPYC).", "Our DFT code, r²SCAN single point with band energies, 6 runs (10 atoms): from 6 s (36 k-points, bands at 8 k-points) to 10 s (147 k-points, bands at 4 k-points) on 4 vCPUs (AMD EPYC), summing to 48 s.", "Our DFT code, HSE06 single point with band energies (10 atoms, 98 k-points, bands at 1 k-point): 52 s on 16 vCPUs (AMD EPYC).", "Our DFT code, r²SCAN DFPT Γ-point phonons, permittivity and Born charges with their ground state (10 atoms, 128 k-points, 2,000-point k-mesh for the density and further k-points of its own for the field's response): 80 s on 16 vCPUs (AMD EPYC).", "pydefect, finite-size charge corrections, 11 runs: 3 to 5 s each on 4 vCPUs (AMD EPYC), summing to 40 s.", "Its runs, timed or not, include those on the perfect crystal, and any on an element, but not those behind its hull of competing phases."]}}